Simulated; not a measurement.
{"formula": "TlV2(P2O7)2", "space_group": "P-1", "property": "magnetic ground state among collinear orders", "method": {"name": "r²SCAN+U (U = 1 eV on V)", "program": "dft", "known_error": "On oxides and halides with a U in our tests, it told rightly whether a magnet has a net moment or is an antiferromagnet in 158 of 184, missed measured ordered moments by 0.3 μB on average, and gave an order to 10 of 11 that really have none. Its competing phases and elements may have used any of our builds. Put on one zero, their energies agreed within 0.13 meV per atom in nine of ten, but about one magnetic run in fifty ended in another state."}, "notes": ["The moments are spins alone, and a site's is that within a sphere whose radius is about 0.4 of its atom's shortest bond.", "A label such as V1 counts that element's sites, in the structure's order.", "The values with spin–orbit coupling rest on a further run, with no atom moved and the spins started along c. All the others leave it out.", "In our tests on oxides, the gap in r²SCAN with a U missed measured ones by 0.5 eV on average, and was about as often too wide as too narrow."], "caution": "Some of these results are doubtful; see the notes after them.", "structure": {"cell": {"a": 4.803, "b": 7.239, "c": 7.904, "alpha": 91.15, "beta": 92.35, "gamma": 104.89}, "sites": [["Tl", "1a", 0, 0, 0], ["V", "1b", 0, 0, 0.5], ["V", "1e", 0.5, 0.5, 0], ["P", "2i", -0.0183, 0.3853, 0.2489], ["P", "2i", 0.384, 0.7588, 0.3064], ["O", "2i", 0.087, 0.7971, 0.6589], ["O", "2i", 0.1493, 0.3674, 0.0887], ["O", "2i", 0.1979, 0.8992, 0.3148], ["O", "2i", 0.1919, 0.5528, 0.3618], ["O", "2i", 0.2873, 0.5509, 0.8029], ["O", "2i", 0.3572, 0.1929, 0.5726], ["O", "2i", 0.458, 0.7318, 0.1205]], "relaxed_in": "r²SCAN+U (U = 1 eV on V)", "starting_structure": "a guess, made by putting other elements into another crystal's structure, and relaxing or resizing it with learned potentials"}, "values": {"magnetic_order": "ferromagnetic", "kind_of_order_is_decided_in_this_method": true, "net_moment_μB_per_formula_unit": 3.0, "magnetisation_T": 0.13, "site_moments_μB": {"V1": 1.55, "V2": 0.85}, "with_spin_orbit": {"sizes_of_spin_moments_μB": {"V": {"from": 0.85, "to": 1.54}}, "net_spin_moment_μB_per_formula_unit": 3.0}, "without_it_on_the_same_k_points": {"sizes_of_spin_moments_μB": {"V": {"from": 0.85, "to": 1.55}}, "net_spin_moment_μB_per_formula_unit": 3.0}, "list_of_orders": [{"order": "parallel spins", "energy_meV_per_magnetic_atom": 0}, {"order": "spins opposed in none of the V1–V1 pairs at 4.80 Å, all of the V1–V2 pairs at 5.35 Å and all of the V1–V1 pairs at 7.24 Å", "energy_meV_per_magnetic_atom": 1.1}, {"order": "spins opposed in all of the V1–V1 pairs at 4.80 Å, none of the V1–V2 pairs at 5.35 Å and all of the V1–V1 pairs at 7.24 Å", "energy_meV_per_magnetic_atom": 2.0}]}, "ground_state": {"method": "r²SCAN+U", "program": "dft", "energy_above_hull_meV_per_atom": 0}, "notes_on_the_results": {"notes": ["By their coarse meshes of k-points, the list's energies can be several meV off.", "This is the lowest state found from 14 collinear starts. The list's distances and energies, per V, are from rougher runs with fewer k-points, on the structure relaxed from parallel spins. With the two compared states relaxed and with the full k-points, the best other state lies 1.1 meV per V higher. The list leaves out further states, from +2.6 up.", "The electrons with a U may settle in several states, and this is the lowest that a search found in this cell."]}}